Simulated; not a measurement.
{"material": "amorphous Sn₆₃Ga₂₇Zn₁₀ oxide", "nominal_atomic_percent": {"Ga": 9.76, "O": 63.83, "Sn": 22.78, "Zn": 3.62}, "how_its_cells_were_made": "The learned potential PET-MAD-S 1.6 cooled 6 melts of about 101 atoms (starting temperature 3100 to 3500 K) at 67 to 78 K/ps, with its pressure corrected to DFT's, to 45% of their starting temperature, and then to 300 K in a few ps. VASP, in r²SCAN+rVV10 without spin, then relaxed each glass's atoms and volume at 0 K. Springs kept the hot anions from pairing. So fast a quench leaves more disorder than a real glass has, and the composition may really crystallise or unmix.", "cell": "Number 4 of 6. One cell's values scatter about the glass's.", "atoms_in_the_cell": {"Ga": 10, "O": 65, "Sn": 23, "Zn": 4}, "structure": {"method": "A learned potential's quench, last relaxed in r²SCAN+rVV10 by our DFT code.", "cubic_cell_side_angstrom": 10.859, "positions_angstrom": {"Ga": [[2.99, 10.77, 8.85], [3.03, 3.39, 5.78], [3.93, 1.39, 3.05], [9.33, 5.86, 2.4], [6.92, 7.07, 1.89], [1.22, 5.15, 1.98], [2.12, 8.1, 7.43], [0.06, 8.31, 1.86], [5.36, 9.05, 6.6], [3.44, 3.39, 1.0]], "O": [[7.42, 9.02, 2.11], [0.38, 3.56, 9.88], [5.57, 0.9, 3.82], [4.03, 3.02, 4.11], [1.86, 1.8, 6.1], [0.46, 9.03, 0.0], [4.99, 4.19, 1.69], [4.16, 1.31, 9.15], [9.37, 3.74, 4.78], [8.73, 9.86, 10.54], [10.51, 5.96, 8.77], [4.08, 1.64, 1.22], [0.73, 9.63, 5.2], [6.78, 10.48, 6.63], [0.37, 8.77, 8.16], [2.35, 6.93, 8.94], [8.12, 6.78, 3.43], [5.42, 6.58, 2.95], [9.06, 8.63, 5.7], [7.07, 0.98, 9.13], [5.78, 3.09, 10.24], [6.71, 7.41, 0.03], [1.33, 6.02, 0.33], [3.31, 9.36, 9.95], [4.59, 2.66, 6.77], [7.98, 3.74, 8.12], [7.1, 1.47, 1.15], [3.18, 4.11, 10.2], [1.38, 0.63, 9.28], [10.09, 9.8, 2.55], [6.36, 5.29, 5.3], [2.44, 0.59, 3.61], [2.86, 7.83, 4.51], [8.68, 3.43, 10.65], [9.34, 0.15, 8.05], [10.32, 4.39, 1.98], [8.89, 6.06, 6.34], [5.17, 5.12, 8.37], [3.94, 7.8, 6.96], [7.72, 5.42, 1.33], [9.5, 1.7, 2.17], [7.31, 2.33, 5.65], [8.58, 8.2, 8.57], [2.48, 9.95, 7.3], [4.36, 10.58, 5.83], [9.99, 1.19, 4.88], [1.88, 8.27, 1.87], [3.97, 7.31, 0.6], [10.37, 2.63, 7.55], [2.4, 3.84, 7.83], [2.79, 5.61, 2.92], [5.83, 10.18, 0.4], [0.25, 6.48, 3.23], [1.37, 4.19, 5.1], [6.14, 8.6, 4.81], [8.01, 0.11, 3.66], [9.98, 1.22, 10.43], [1.01, 6.91, 6.44], [5.7, 9.29, 8.62], [9.63, 7.22, 1.14], [6.48, 7.42, 6.94], [4.41, 9.42, 2.56], [7.03, 3.47, 3.08], [1.67, 3.31, 1.59], [3.68, 5.22, 5.47]], "Sn": [[8.37, 2.19, 3.9], [0.05, 2.78, 5.66], [9.82, 10.09, 4.55], [1.75, 6.2, 4.7], [10.63, 10.27, 9.47], [8.52, 10.79, 1.48], [1.52, 5.13, 9.35], [8.79, 2.06, 8.86], [5.23, 4.63, 3.66], [6.12, 9.89, 3.33], [7.6, 9.99, 8.43], [6.95, 3.62, 1.01], [10.02, 7.39, 7.33], [5.17, 8.55, 10.42], [7.6, 7.2, 5.28], [2.12, 7.88, 10.74], [10.54, 2.81, 0.77], [4.98, 6.1, 6.73], [5.58, 1.12, 10.65], [3.63, 7.61, 2.69], [4.35, 3.39, 8.72], [2.34, 10.72, 5.41], [5.73, 1.21, 5.9]], "Zn": [[1.2, 2.33, 8.45], [9.14, 4.8, 9.25], [7.99, 4.21, 6.24], [8.6, 7.82, 10.5]]}}, "density": {"method": "The volume that VASP's r²SCAN+rVV10 gave after the learned potential's quench.", "known_error": "It was 4% from the measured density (root mean square) in 45 oxide glasses and dense films.", "g_per_cm3": 6.13}, "thermal_conductivity": {"method": "Calculated by the harmonic theory of Allen and Feldman, in r²SCAN+rVV10 without spin, by our plane-wave PAW DFT code. That relaxed the cell's atoms again at its volume, to 0.003 eV/Å, and found its force constants by perturbation theory, at 500 eV and Γ. They were interpolated to 4×4×4 wavevectors, with the long-ranged forces of the Born charges. A mode's diffusivity sums its couplings to the others by the heat flux, and we gave that sum's delta function a Gaussian's standard deviation of 1.1 meV, which is four spacings of the lower half of the modes. The modes have Bose–Einstein statistics, and the structure is frozen at every temperature. Anharmonicity, the long free paths of sound waves, any electrons' heat and a film's interfaces are left out.", "known_error": "It usually reads low, and it failed its check on films. For about 55 bulk oxide glasses at room temperature, it gave a median 0.8 of the measured value, and 0.65 to 1.1 for eight in ten. About a quarter of those were measured as diffusivities, which we multiplied by our own heat capacities. For 19 oxide and nitride films the median was 0.8 too, but that range was 0.5 to 1.6, and it predicted the changes between one laboratory's films no better than assuming none. In–Zn and In–Ga–Zn oxides read 0.45 to 0.75, and no oxide of Hf or Zr could be checked. Other temperatures are nearly unchecked, and the cold values can be much lower still, as Si₃N₄'s was at 100 K.", "at_300_k_w_per_m_k": 0.802, "along_x_y_and_z_at_300_k_w_per_m_k": [0.86, 0.803, 0.743], "by_temperature_w_per_m_k": {"100 K": 0.43, "150 K": 0.577, "200 K": 0.679, "250 K": 0.751, "300 K": 0.802, "400 K": 0.865, "500 K": 0.899, "600 K": 0.92}}, "dielectric_response": {"method": "Perturbation theory in r²SCAN+rVV10 by our DFT code, on a shifted 2×2×2 mesh, with the ions' part from the harmonic modes at Γ. One soft mode can dominate that part in a cell.", "known_error": "These weren't themselves checked against measurements. In 356 oxide cells both constants were a median 2% above those of a method in VASP, whose static constant erred by about 25% against measured oxides. That one was 1.6 to 1.8 times too high for five of nine films with much La or Zr, and only 0.4 to 0.6 of the four highest measured constants, those of Nb₂O₅, SrTa₂O₆, LaLuO₃ and a bismuth borate.", "electronic_dielectric_constant": 4.11, "static_dielectric_constant": 14.8, "mean_born_charges_e": {"Ga": 3.11, "O": -2.04, "Sn": 4.05, "Zn": 2.14}}, "run_times": ["r²SCAN+rVV10 relaxation, perturbation theory with a field and Allen–Feldman sums in our DFT code (102 atoms): 706 s on 16 vCPUs (AMD EPYC)."]}